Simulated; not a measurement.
{"formula": "K2CoO2", "space_group": "P2_1/c", "property": "effective masses", "method": {"name": "r²SCAN+U without spin–orbit coupling or phonons, as the bare bands' conductivity masses, averaged over each edge's carriers at 300 K", "program": "The DFT code and BoltzTraP2 26.3.1"}, "notes": ["A carrier's mass is the harmonic mean over directions.", "The distance to the next band is the least at one k-point, among the states within 0.1 eV of the edge.", "The moments are held in their order, which a real crystal may have lost at 300 K. Another order, even of nearly the same energy, can halve or double a heavy mass.", "Values are capped at 50 mₑ. A heavier mass is only rough, and the interpolation's noise can make it far too light.", "These masses can depend strongly on the U, and with the same U two codes differed by a quarter in one of our tests. Real carriers in such a crystal may hop as small polarons, which are left out.", "The remaining notes are on the crystal's structure and ground state.", "In our tests on oxides, the gap in r²SCAN with a U missed measured ones by 0.5 eV on average, and was about as often too wide as too narrow.", "r²SCAN+U can choose the wrong magnetic order, or give one to a crystal that really has none."], "caution": "Some of these results are doubtful; see the notes after them.", "values": {"electron_mass_mₑ": 0.77, "electron_masses_by_direction_mₑ": {"at 15° from the normal to the ab plane": 0.7, "at 15° from a": 0.76, "along b": 0.86}, "electron_density_of_states_mass_mₑ": 0.74, "effective_density_of_conduction_states_at_300_K_per_cm3": 1.6e+19, "conduction_bottom_at": "Γ", "distance_to_the_next_conduction_band_of_its_spin_eV": 0.4, "hole_mass_mₑ": 47, "hole_masses_by_direction_mₑ": {"along c": 27, "along b": "over 50", "normal to the bc plane": "over 50"}, "hole_density_of_states_mass_mₑ": 22, "effective_density_of_valence_states_at_300_K_per_cm3": 2.7e+21, "valence_top_at": "Γ", "distance_to_the_next_valence_band_of_its_spin_eV": 0.0}, "structure": {"cell": {"a": 6.532, "b": 9.474, "c": 6.896, "beta": 116.74}, "sites": [["K", "4e", 0.2172, 0.0851, 0.3968], ["K", "4e", 0.2508, 0.7375, 0.6392], ["Co", "4e", 0.3025, 0.0677, 0.9045], ["O", "4e", 0.0447, 0.1518, 0.7253], ["O", "4e", 0.4885, 0.0175, 0.1962]], "relaxed_in": "r²SCAN+U (U = 2.3 eV on Co)", "starting_structure": "a calculated one from the Materials Project"}, "ground_state": {"method": "r²SCAN+U", "program": "dft", "energy_above_hull_meV_per_atom": 7, "magnetic_order": "antiferromagnetic"}, "notes_on_the_results": {"notes": ["Holes, whose edge lies at Γ: 26.6 mₑ along c, 52 along b and 160 normal to the bc plane, with a harmonic mean of 47.4. Their density-of-states mass, with all bands and valleys, is 22.4 mₑ. At the edge's own wavevector, the next band of its spin lies 0.03 eV lower. Among the states within 0.1 eV of the edge, that vertical distance falls to zero.", "The remaining notes are on the crystal's structure and ground state.", "The lowest calculated mixture of competing phases rests on the fitted energy of Co, with which that metal's compounds are usually off by 0.1 eV for each of its atoms, and seldom by over 0.3. Alloys and other metal-rich compounds of Co are left out in r²SCAN+U, and one of them might lower the mixture."], "on_the_method": {"known_error": "We have no test on magnets or on bands as narrow as its holes', whose masses depend strongly on the functional and the U, and whose real carriers often hop as small polarons."}}, "run_times": {"this_property": ["r²SCAN+U single point with band energies, 6 runs (20 atoms, 96 k-points, spin-polarised): from 35 s (bands at 1 k-point) to 2.9 min (bands at 320 k-points) on 16 vCPUs (AMD EPYC), summing to 9.8 min.", "BoltzTraP2, band interpolation and Boltzmann transport (20 atoms, 16 bands, 258 irreducible k-points): 9 s on 4 vCPUs (AMD EPYC).", "Together these used 2.6 vCPU-hours."]}}